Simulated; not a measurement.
{"material": "amorphous La₅₃Si₄₇ oxynitride with 18% N", "family": "amorphous high-κ oxides", "design": {"base": "La", "second": "Si", "second_percent": 47, "third": null, "third_percent": 0, "fourth": null, "fourth_percent": 0, "nitrogen": 18}, "nominal_atomic_percent": {"La": 20.45, "N": 11.05, "O": 50.36, "Si": 18.13}, "method": "One cell of this glass, which learned potentials quenched from the melt and DFT then relaxed. One cell's values scatter about the glass's. Springs kept the hot anions from pairing. So fast a quench leaves more disorder than a real glass has, and the composition may really crystallise or unmix. VASP then calculated the cells in r²SCAN+rVV10 at one k-point, without spin. A cell counts as relaxed if no force is over 0.15 eV/Å. A learned potential proposes how the ions follow a strain or a field, and directions in which it slides are pinned. That can leave one cell's modulus a fifth too high. The moduli are Voigt's averages, an upper bound. Neighbours are counted within 1.32 times the cation's usual distance to its three nearest anions, and their means are over the cations. The mean bond length averages each kind of bond's median. The formation energy is from the elements' crystals and molecules, whose runs had their own cutoff and k-meshes, with no correction. The electrons' responses are plain r²SCAN's. The spectrum is of independent electrons on a finer mesh, with the empty bands raised by HSE06's shift. Tauc's line is fitted where α is 30,000 to 200,000 per cm, and no gap is given where it ends well below the cells' lowest transitions. The index is at 633 nm, from ε∞ in a finite field, with that spectrum's dispersion.", "check_against_measurements": {"summary": "Against measurements on dense films and bulk glasses of oxides and oxynitrides, this method's mean error, and its root-mean-square error in a change, were: density 1% low and 5% (45 cases); Young's modulus 18% low and 21% (29 cases); index 1% high and 3% (34 cases); dielectric constant κ 3% low and 37% (76 cases); Tauc gap 13% low and 23% (31 cases, and 1 with no value). Over amorphous materials of all sorts, they were 1% high and 2% for 50 bond lengths, and 1% high and 13% for 53 coordination numbers. No formation energy or thermal conductivity was compared.", "properties": {"density": {"bar": "met", "least_change_taken_as_resolved": "12%"}, "Young's modulus": {"bar": "missed, with an error in a change of 21% (23% among films), against a bar of 11% and 64% for predicting no change", "least_change_taken_as_resolved": "26%"}, "refractive index": {"bar": "missed, with an error in a change of 4.1% among films, against a bar of 3.5% and 19% for predicting no change", "least_change_taken_as_resolved": "7%"}, "dielectric constant κ": {"bar": "missed, with an error in a change of 37% (45% among films), against a bar of 15% and 90% for predicting no change", "least_change_taken_as_resolved": "57%"}, "Tauc gap": {"bar": "missed, with an error in a change of 23%, against a bar of 9% and 39% for predicting no change", "least_change_taken_as_resolved": "26%"}, "mean bond length": {"bar": "missed, with an error in a change of 2.7% among films, against a bar of 2% and 22% for predicting no change", "least_change_taken_as_resolved": "4%"}, "mean coordination number": {"bar": "missed, with an error in a change of 13% (15% among films), against a bar of 10% and 69% for predicting no change", "least_change_taken_as_resolved": "17%"}}}, "atoms_in_the_cell": {"La": 21, "N": 11, "O": 51, "Si": 18}, "density_g_per_cm3": 5.005, "youngs_modulus_gpa": 92.147, "mean_coordination": 5.718, "mean_bond_length_angstrom": 2.248, "formation_energy_ev_per_atom": -3.09, "bulk_modulus_gpa": 91.079, "shear_modulus_gpa": 34.606, "failures": [], "structure_from_the_learned_potential": {"cubic_cell_side_angstrom": 11.368, "positions_angstrom": {"La": [[8.045, 8.211, 1.328], [4.292, 2.445, 2.945], [7.449, 3.505, 8.928], [10.764, 6.084, 3.554], [6.958, 4.76, 4.236], [8.856, 4.481, 0.956], [9.124, 10.046, 4.585], [2.135, 5.154, 1.324], [1.615, 11.029, 3.784], [3.489, 2.352, 6.747], [3.441, 10.296, 8.332], [9.461, 10.036, 9.407], [10.244, 2.203, 6.368], [3.411, 6.162, 4.914], [4.305, 2.104, 10.394], [4.944, 7.346, 10.61], [6.502, 7.897, 7.348], [7.689, 1.242, 0.666], [1.275, 8.994, 11.246], [1.656, 5.404, 8.31], [4.492, 10.377, 1.314]], "N": [[2.676, 1.306, 8.718], [11.024, 5.969, 1.099], [0.789, 1.672, 10.852], [11.2, 0.86, 2.063], [0.171, 4.46, 10.109], [10.953, 3.12, 4.08], [10.33, 9.955, 0.237], [5.048, 3.186, 8.461], [4.392, 8.101, 3.311], [0.678, 10.741, 8.954], [6.62, 3.211, 11.037]], "O": [[8.388, 5.367, 10.172], [8.957, 5.701, 5.382], [9.448, 4.148, 7.528], [5.547, 9.358, 5.373], [1.361, 6.752, 10.384], [1.162, 3.412, 6.253], [10.928, 9.799, 3.035], [6.226, 5.807, 0.647], [4.252, 3.876, 0.888], [9.014, 2.448, 2.281], [5.391, 0.144, 9.2], [8.698, 6.68, 7.858], [10.847, 8.013, 5.053], [4.322, 11.242, 3.773], [1.671, 4.726, 3.966], [6.152, 8.943, 0.585], [5.48, 2.455, 5.26], [2.237, 2.049, 4.343], [8.554, 6.034, 2.668], [11.029, 6.179, 6.946], [4.418, 0.081, 6.413], [3.729, 5.386, 9.566], [2.492, 0.681, 1.51], [7.894, 8.033, 9.898], [1.889, 7.011, 3.102], [6.063, 5.699, 8.305], [5.437, 1.044, 1.144], [9.506, 2.679, 10.687], [5.962, 6.878, 5.127], [7.357, 10.098, 7.848], [7.954, 0.499, 9.648], [1.491, 3.048, 1.68], [1.809, 7.317, 6.533], [10.193, 11.086, 6.929], [7.041, 1.327, 7.352], [8.707, 10.709, 2.214], [3.242, 7.368, 0.935], [9.881, 0.782, 4.355], [4.556, 4.597, 3.842], [11.276, 2.071, 8.663], [2.318, 9.437, 2.137], [6.543, 3.68, 2.228], [11.172, 8.787, 7.523], [7.224, 8.653, 3.532], [6.749, 0.225, 4.991], [10.314, 7.081, 9.953], [1.394, 10.575, 6.202], [4.716, 8.318, 8.477], [3.689, 4.975, 7.028], [3.316, 9.727, 10.657], [8.032, 2.704, 5.416]], "Si": [[5.19, 10.944, 5.104], [5.798, 8.208, 4.173], [2.993, 7.975, 2.432], [1.183, 3.315, 4.591], [0.243, 7.657, 6.418], [6.837, 0.121, 8.501], [1.166, 1.565, 1.142], [5.871, 4.224, 0.806], [9.49, 5.598, 6.87], [8.781, 6.744, 9.516], [0.255, 10.394, 7.325], [6.823, 1.713, 5.747], [10.242, 1.883, 3.166], [11.306, 6.001, 10.809], [1.134, 1.01, 9.276], [11.021, 2.848, 10.159], [10.314, 10.663, 1.759], [4.692, 4.814, 8.354]]}}, "structure_relaxed_by_dft": {"cubic_cell_side_angstrom": 11.337, "positions_angstrom": {"La": [[8.0, 8.129, 1.34], [4.254, 2.428, 2.92], [7.442, 3.483, 8.912], [10.763, 6.078, 3.559], [6.937, 4.729, 4.215], [8.858, 4.464, 0.961], [9.077, 10.014, 4.591], [2.144, 5.149, 1.298], [1.593, 10.984, 3.786], [3.506, 2.357, 6.71], [3.435, 10.27, 8.296], [9.445, 9.974, 9.383], [10.218, 2.193, 6.359], [3.401, 6.152, 4.9], [4.294, 2.094, 10.364], [4.953, 7.323, 10.553], [6.487, 7.874, 7.309], [7.665, 1.215, 0.68], [1.256, 8.983, 11.19], [1.634, 5.342, 8.259], [4.461, 10.339, 1.305]], "N": [[2.676, 1.337, 8.687], [11.003, 5.965, 1.094], [0.798, 1.685, 10.832], [11.184, 0.856, 2.071], [0.166, 4.459, 10.077], [10.917, 3.121, 4.088], [10.293, 9.942, 0.225], [5.059, 3.172, 8.419], [4.382, 8.087, 3.274], [0.704, 10.717, 8.944], [6.603, 3.193, 11.004]], "O": [[8.388, 5.341, 10.148], [8.92, 5.679, 5.366], [9.423, 4.131, 7.527], [5.51, 9.327, 5.369], [1.347, 6.754, 10.308], [1.173, 3.416, 6.267], [10.87, 9.745, 3.017], [6.229, 5.8, 0.643], [4.234, 3.881, 0.872], [8.991, 2.435, 2.29], [5.388, 0.157, 9.154], [8.664, 6.669, 7.831], [10.807, 8.013, 5.061], [4.303, 11.207, 3.759], [1.653, 4.73, 3.977], [6.131, 8.917, 0.592], [5.485, 2.457, 5.224], [2.219, 2.034, 4.348], [8.534, 6.03, 2.653], [10.997, 6.157, 6.928], [4.424, 0.104, 6.402], [3.69, 5.327, 9.577], [2.509, 0.685, 1.497], [7.81, 7.998, 9.866], [1.89, 6.976, 3.083], [6.034, 5.716, 8.354], [5.417, 1.034, 1.144], [9.477, 2.663, 10.671], [5.93, 6.844, 5.11], [7.35, 10.059, 7.79], [7.949, 0.475, 9.631], [1.506, 3.045, 1.703], [1.814, 7.286, 6.508], [10.168, 11.058, 6.931], [7.067, 1.335, 7.326], [8.668, 10.724, 2.202], [3.236, 7.351, 0.905], [9.892, 0.764, 4.364], [4.511, 4.563, 3.824], [11.243, 2.07, 8.643], [2.283, 9.408, 2.12], [6.523, 3.66, 2.217], [11.165, 8.759, 7.537], [7.202, 8.633, 3.54], [6.744, 0.221, 4.971], [10.259, 7.102, 9.941], [1.394, 10.556, 6.18], [4.684, 8.297, 8.42], [3.689, 4.976, 7.024], [3.302, 9.719, 10.611], [8.035, 2.713, 5.384]], "Si": [[5.18, 10.919, 5.089], [5.766, 8.186, 4.161], [2.981, 7.952, 2.407], [1.175, 3.313, 4.596], [0.246, 7.641, 6.417], [6.841, 0.112, 8.463], [1.175, 1.565, 1.15], [5.859, 4.216, 0.797], [9.457, 5.578, 6.855], [8.731, 6.732, 9.491], [0.265, 10.373, 7.323], [6.831, 1.715, 5.719], [10.227, 1.876, 3.175], [11.271, 6.004, 10.767], [1.139, 1.021, 9.259], [10.992, 2.85, 10.141], [10.276, 10.641, 1.754], [4.679, 4.798, 8.359]]}}, "run_times": ["melt and quench on the learned potential PET-MAD-S 1.6 (with VASP's single points, to correct its pressure), 6 runs (96 to 101 atoms): 4,103 to 12,357 s each on 4 vCPUs (AMD EPYC, Intel Xeon).", "r²SCAN+rVV10 relaxation in VASP, 6 runs (96 to 101 atoms): 315 to 2,184 s each on 16 vCPUs (AMD EPYC, Intel Xeon).", "r²SCAN response to a field in VASP, 4 runs (96 to 101 atoms): 2,223 to 3,760 s each on 16 vCPUs (AMD EPYC).", "r²SCAN+rVV10 force constants in VASP, 4 runs (96 to 101 atoms): 506 to 1,362 s each on 16 vCPUs (AMD EPYC, Intel Xeon).", "r²SCAN+rVV10 elastic constants in VASP, 6 runs (96 to 101 atoms): 911 to 1,665 s each on 16 vCPUs (AMD EPYC, Intel Xeon).", "HSE06 levels in VASP, 4 runs (96 to 101 atoms): 302 to 423 s each on 16 vCPUs (AMD EPYC, Intel Xeon).", "r²SCAN optical spectrum in VASP, 4 runs (96 to 101 atoms): 586 to 985 s each on 16 vCPUs (AMD EPYC, Intel Xeon)."]}